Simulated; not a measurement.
{"formula": "La5PdSe4", "space_group": "I4/mmm", "property": "optical response and colour of a metal", "method": {"name": "r²SCAN+rVV10", "program": "dft", "known_error": "In our tests on 21 metals, its reflectance near 633 nm missed the measured one by 4 percentage points in the median, but by 19 to 28 in copper, TiN and AuAl₂, and in an earlier test by 38 in VN."}, "notes": ["The spectrum is that of independent particles, without local fields or spin–orbit coupling. The free electrons' damping isn't calculated, but taken as 0.1 eV. The transitions between bands are smeared by 0.1 eV, and their lifetimes, which would smooth peaks and dips, are left out.", "A reflectance is a flat surface's at normal incidence, and the colour is that of its mirror reflection in daylight. They and ε are means over polarisations. The film is free-standing and has that mean ε, and the sunlight is AM1.5G. The sphere is far smaller than the wavelength, and a value for a range is a mean over photon energy. The dip is the lowest clear local minimum from 390 to 750 nm, and its place is only rough.", "r²SCAN+rVV10 misplaces the f levels of La, so the transitions from or to them are unreliable.", "The lowest plasmon is taken as the first energy at which ε₁ rises through zero with an ε₂ under 2, or under 5 if that zero is sharp. The strongest peak of energy loss can lie far higher. Over 8 eV ε₁ often grazes zero, so the plasmon can be many eV wide, and another zero could have counted. Its energy hasn't been tested against measurement."], "structure": {"cell": {"a": 4.296, "c": 30.424}, "sites": [["La", "2a", 0, 0, 0], ["La", "4e", 0, 0, 0.2009], ["La", "4e", 0, 0, 0.4004], ["Pd", "2b", 0, 0, 0.5], ["Se", "4e", 0, 0, 0.1007], ["Se", "4e", 0, 0, 0.301]], "relaxed_in": "r²SCAN+rVV10", "starting_structure": "a calculated one from the Alexandria database"}, "values": {"unscreened_plasma_energy_of_free_electrons_eV": 3.09, "least_unscreened_plasma_energy_over_polarisations_eV": 1.67, "polarisation_of_plasmon_and_onset": "across c", "lowest_plasmon_eV": 11.52, "interband_onset_eV": null, "reflectance_percent": {"450 nm": 23, "550 nm": 27, "633 nm": 24, "650 nm": 26}, "permittivity_at_633_nm": {"ε1": 0.87, "ε2": 4.4}, "dip_in_reflectance": {"wavelength_nm": 410, "reflectance_percent": 21}, "interband_ε2": {"0.5 eV": 54, "0.75 eV": 33, "1 eV": 17, "1.25 eV": 8.9, "1.5 eV": 5.1, "2 eV": 4.5, "3 eV": 4.1, "5 eV": 7.4}, "colour_CIELAB": {"L*": 59, "a*": -4, "b*": 5, "C*": 6}, "sunlight_absorbed_by_an_opaque_piece_percent": 51, "daylight_through_a_10_nm_film_percent": 61, "width_of_hyperbolic_range_eV": 0.0, "absorption_of_a_small_sphere_in_water_um2_per_um3": {"400 to 700 nm": 24, "700 to 1350 nm": 18}, "mean_interband_ε2_from_800_to_2500_nm": 21}, "ground_state": {"method": "r²SCAN+rVV10", "program": "dft", "energy_above_hull_meV_per_atom": 38, "magnetic_order": "none"}, "notes_on_the_results": {"notes": ["The free electrons' plasma energy is 3.09 eV (3.6 across c and 1.7 along c). The plasmon is given for light polarised across c, where the crystal conducts best. That polarisation's ε₁ first rises through zero at 1.90 eV, but with an ε₂ of 4.9 that is too damped to count as a plasmon. With such a loss a zero counts only if its width is under a fifth of its energy, and this one's width is 0.89 eV. The lowest zero that is sharp, or has little loss, is the plasmon at 11.52 eV. By axis, the lowest plasmons are: none under 8 eV (a zero at 1.90 eV is too damped) across c and 1.85 eV along c.", "Up to 8 eV, the mean ε₂ of the transitions between bands has local peaks of 5.3 at 2.5 eV, 5.4 at 3.4 eV and 8.4 at 5.9 eV. For light polarised across c, the ε₂ of the transitions between bands is already over 1 at 0.3 eV, the lowest energy that is looked at, so no onset is given. A clear window, in which it stays under 1 just above the plasmon, is looked for only where the plasmon lies under 5 eV.", "At 633 nm, by axis, ε is 0.54 + 5.2i across c and 1.5 + 2.6i along c. Depending on the polarisation, it reflects 30% across c and 14% along c, a contrast of 15 points by the unrounded values.", "Between 0.5 and 5 eV, a small sphere of it in water absorbs with its most prominent peak at 1.69 eV, where its cross-section for each volume is 47 μm² per μm³ and ε is −3.2 + 2.6i for the polarisation that absorbs most. The sphere's plasmon needs ε₁ near −3.5 and a small ε₂.", "From 6.96 eV to 7.14 eV, ε₁ is negative for one polarisation and positive for another, and that is the widest of several such stretches. But to count as hyperbolic it has to be larger in size than ε₂ in both, and no such range is 0.05 eV wide. Within that stretch it comes nearest at 7.08 eV, where ε is 0.37 + 6.8i across c and −0.27 + 6.3i along c."]}, "run_times": {"this_property": ["r²SCAN+rVV10 single point with independent-particle optics (10 atoms, 200 k-points, 212 bands, k·p interpolation between the k-points): 2.2 min on 4 vCPUs (AMD EPYC)."]}}